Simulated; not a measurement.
{"step": "CHCHC(CHC)CHCH* + O* → CHCHC(CHC)CHC* + OH*", "face": "Ni(111)", "about": "Part of a network of reactions for the thermal atomic layer deposition of Ni on itself. The slab was cut from the crystal at rev-vdW-DF2's lattice (a = 3.497 Å), and is 6.1 Å thick, with its lowest 50% of atoms held. It's a magnet in rev-vdW-DF2, with up to 0.7 μB on an atom, and the learned potentials that proposed its structures take no spin. In rev-vdW-DF2's tests of this slab with Cl, CO and an adatom, a finer k-mesh than the energies' moved an energy of adsorption by up to 0.01 eV (0.8%), a wider cell (where the site was the same) by 0.007 eV (0.4%), and more held layers by 0.01 eV (0.6%), where the percentages are of those energies' mean size. r²SCAN+rVV10 makes the clean slab a stronger magnet than rev-vdW-DF2 does (0.81 μB an atom against 0.65), and can stand apart on it: counted from CH₄ and H₂, it puts a C atom 0.48 eV higher, against at most 0.13 on the pure metals without spin.", "method": "Plane-wave PAW DFT in our DFT code. rev-vdW-DF2 made the structures and vibrations, from starts that learned potentials proposed, and r²SCAN+rVV10, optB88-vdW and RPBE are single points on those structures. optB88-vdW is close kin to rev-vdW-DF2, so their agreement shows little, and RPBE has no dispersion, so it binds large fragments too weakly. A star marks what is adsorbed. Each fragment is alone in its cell on a clean face, where a film that grows is crowded and rough. Energies are electronic, with no zero-point energy unless they say so. The slab is Ni64, with its lowest 32 atoms held, in a cell of 0.85 nm² by 22.5 Å, with a dipole correction. Its k-mesh is 2×2 shifted for structures and 3×3 shifted for energies, which are extrapolated from a Gaussian smearing of 0.2 eV. Each energy had a search for lower electronic states. rev-vdW-DF2's also tested for a magnet, and the other methods have spin only where it found one. Wavenumbers are with the slab held still, so by the reduced mass the stretch of a bond to one of its atoms is too low, by up to about half where that atom is much the lighter. Reactants and products are each at their lowest found, and apart, from runs that aren't among those timed here. Atoms count as bonded within 1.22 times the sum of their covalent radii plus 0.1 Å, and hollows of different stacking aren't told apart.", "search": "The learned potential PET-MAD began 18 scans and 40 guesses with the bonds half made, and refined the lowest, which it also tried at 24 other places. Another learned potential climbed from 32 copies of the lowest tops. DFT tried 2 of the lowest paths, and a lower one may exist. Moves between sites and conformers are taken to be faster than the step. One calculator jumped between all these structures, which is the likely cause of any warning on its trajectory's energy.", "known_errors": ["Against 15 barriers of small molecules on Ru, Rh, Ir and NiAl, derived from measurements (three are those of functionals that match molecular beams, one of them RPBE), the mean absolute error was 0.41 eV (46% of the mean size) in rev-vdW-DF2, 0.50 (55%) in r²SCAN+rVV10, 0.35 (39%) in optB88-vdW and 0.16 (18%) in RPBE. On average rev-vdW-DF2 put the 7 from the gas 0.56 eV (77%) too low, the 5 splittings on the surface 0.29 eV (31%) too low and the 3 recombinations 0.28 eV (22%) too high. In rev-vdW-DF2, 29 differences between them of over 0.2 eV (0.87 on average) were 58% off, and 86% had the right sign. So rev-vdW-DF2 missed our pass mark (0.2 eV and 25%, with differences under 50% off and 85% right in sign). RPBE met it. Trends between faces are barely tested. No measured case had a halogen, a precursor or a large ligand, or was on Mo or a silicide.", "A random 162 steps were searched again on PET-MAD alone, about three times as hard and from another seed. In rev-vdW-DF2 its top was over 0.1 eV lower (about 14% of a typical barrier) in 24, and that much higher in 11. Only 10 of the lower ones were converged saddles that lead to the products, and those were at most 0.5 eV lower.", "As a test of the program alone, VASP made r²SCAN+rVV10 single points on the same structures for 1099 steps of smaller fragments without spin. Its barriers differed from our DFT code's by a mean 0.004 eV (0.6% of their mean size), and by at most 0.03."], "outcome": "The top is a saddle that was converged on DFT's forces, with a negative curvature along its mode. DFT relaxations from its two sides gave the structures before and after it. Those could stop at 0.05 eV/Å, so either may be a shelf and no true minimum.", "top_above_the_reactants_eV": {"rev-vdW-DF2": 1.36, "r²SCAN+rVV10": 1.25, "optB88-vdW": 1.4, "RPBE": 1.41, "range": "0.16 eV, 12% of their mean size (0.15 eV without RPBE)"}, "reaction_energy_eV": {"rev-vdW-DF2": 0.18, "r²SCAN+rVV10": 0.08, "optB88-vdW": 0.18, "RPBE": 0.2, "range": "0.12 eV, 75% of their mean size (0.10 eV without RPBE)", "signs": "agree"}, "rates": {"about": "By transition-state theory, at kT/h over the highest in free energy of the top and the two sides, with no tunnelling, diffusion or count of equivalent paths. Where two fragments meet, a constant is per site, and is to be multiplied by both coverages. The adsorbate's atoms vibrate harmonically on a rigid slab, with imaginary modes and those under 50 cm⁻¹ raised to that, which understates the entropy of what is loosely bound.", "°C": [200, 300, 400], "forward": {"rev-vdW-DF2_zero_point_change_to_the_top_eV": -0.12, "rev-vdW-DF2_prefactor_over_the_top_at_300_°C_per_s": "1.2e+13", "log10_rate_constant_per_s": {"rev-vdW-DF2": [-0.2, 2.1, 3.8], "r²SCAN+rVV10": [1.0, 3.2, 4.7], "optB88-vdW": [-0.6, 1.8, 3.6], "RPBE": [-0.8, 1.7, 3.4], "range": [1.8, 1.5, 1.3], "range_without_RPBE": [1.6, 1.4, 1.1]}}, "backward": {"rev-vdW-DF2_zero_point_change_to_the_top_eV": -0.12, "rev-vdW-DF2_prefactor_over_the_top_at_300_°C_per_s": "6.9e+12", "log10_rate_constant_per_s": {"rev-vdW-DF2": [1.5, 3.5, 4.9], "r²SCAN+rVV10": [1.7, 3.7, 5.1], "optB88-vdW": [1.1, 3.2, 4.7], "RPBE": [1.2, 3.2, 4.7], "range": [0.6, 0.5, 0.4], "range_without_RPBE": [0.6, 0.5, 0.4]}}}, "in_rev-vdW-DF2": {"apart": {"CHCHC(CHC)CHCH*": "C to 3 Ni (×3); C to 1 Ni (×4)", "O*": "O to 3 Ni", "CHCHC(CHC)CHC*": "C to 3 Ni (×3); C to 1 Ni (×4)", "OH*": "O to 3 Ni"}, "along_the_path": {"before": {"eV_against_the_top_on_the_structures_mesh": -1.04, "parting_C11–H12_Å": 1.11, "forming_H12–O13_Å": 2.53, "bonded": "C to 3 Ni (×3); C to 1 Ni (×4); O to 3 Ni"}, "top": {"eV_against_the_top_on_the_structures_mesh": 0.0, "parting_C11–H12_Å": 1.44, "forming_H12–O13_Å": 1.3, "bonded": "C to 3 Ni (×3); C to 1 Ni (×4); H to 1 Ni; O to 3 Ni"}, "after": {"eV_against_the_top_on_the_structures_mesh": -0.82, "parting_C11–H12_Å": 2.74, "forming_H12–O13_Å": 0.98, "bonded": "C to 3 Ni (×3); C to 1 Ni (×4); O to 2 Ni"}}, "at_the_top": {"bonds_to_the_slab_Å": {"C1–Ni(s)": [1.8, 1.84, 1.96], "C2–Ni(s)": [2.01], "C4–Ni(s)": [2.32], "C5–Ni(s)": [2.07], "C7–Ni(s)": [1.92, 2.05, 2.08], "C9–Ni(s)": [2.04], "C11–Ni(s)": [1.89, 1.95, 1.98], "H12–Ni(s)": [1.74], "O13–Ni(s)": [1.87, 1.88, 2.17]}, "own_bonds_Å": {"C1–C2": 1.41, "C2–C4": 1.45, "C4–C5": 1.46, "C5–C7": 1.43, "C4–C9": 1.47, "C9–C11": 1.42}, "bader_charge_e": -1.93, "bader_charges_e": {"C1": -0.4, "C2": -0.08, "C4": -0.05, "C5": -0.09, "C7": -0.36, "C9": -0.09, "C11": -0.5, "O13": -0.93}, "work_function_eV": {"clean": 5.33, "with_it": 4.61}, "d_band_centre_of_the_bonded_atoms_when_clean_eV": -1.46, "moment_of_the_cell_μB": {"clean": 41.45, "with_it": 38.72}, "largest_move_of_a_slab_atom_Å": 0.27, "wavenumbers_cm-1": "1614i 184 213 225 283 297 342 361 395 419 446 450 473 497 497 517 576 623 681 697 778 785 824 856 1039 1048 1116 1163 1174 1182 1266 1288 1346 1366 1416 2728 3000 3008 3037", "structure_Å": "C1 0.00 0.00 1.24; C2 -0.05 -1.20 1.98; H3 -0.96 -1.56 2.48; C4 1.14 -2.02 2.01; C5 1.06 -3.47 2.14; H6 1.78 -3.96 2.82; C7 0.06 -4.26 1.50; H8 -0.07 -5.27 1.98; C9 2.46 -1.37 2.01; H10 3.25 -1.88 2.57; C11 2.67 -0.12 1.38; H12 4.07 0.10 1.66; O13 5.30 -0.17 1.36; Ni(s) -1.12 0.74 0.04; Ni(s) 0.11 -1.51 0.00; Ni(s) 1.39 0.72 0.27; Ni(s) 1.44 -3.66 0.11; Ni(s) 0.15 -5.73 0.03; Ni(s) -1.11 -3.64 0.12; Ni(s) 2.67 -1.54 -0.01; Ni(s) 3.82 0.74 0.06; Ni(s) 5.16 -1.53 0.05; Ni(s) 6.37 0.70 0.09"}}, "run_times": ["a search for a fragment's poses with the learned potential PET-MAD (76 atoms): 516 s on 16 vCPUs (AMD EPYC).", "a search for a step's saddles with the learned potential PET-MAD (77 atoms): 514 s on 16 vCPUs (Intel Xeon).", "rev-vdW-DF2 search for a saddle and its ends in our DFT code, with the learned potential PET-MAD choosing the steps (77 atoms): 1,581 s on 16 vCPUs (Intel Xeon).", "rev-vdW-DF2 relaxation of a slab in our DFT code (64 atoms): 78 s on 16 vCPUs (AMD EPYC).", "rev-vdW-DF2 single point on a slab in our DFT code, with a search for lower electronic states, 3 runs (64 to 77 atoms): 145 to 202 s each on 16 vCPUs (AMD EPYC, Intel Xeon).", "r²SCAN+rVV10 single point on a slab in our DFT code, with a search for lower electronic states, 2 runs (64 to 77 atoms): 550 to 597 s each on 16 vCPUs (AMD EPYC, Intel Xeon).", "optB88-vdW single point on a slab in our DFT code, with a search for lower electronic states, 2 runs (64 to 77 atoms): 158 to 292 s each on 16 vCPUs (AMD EPYC, Intel Xeon).", "RPBE single point on a slab in our DFT code, with a search for lower electronic states, 2 runs (64 to 77 atoms): 111 to 316 s each on 16 vCPUs (AMD EPYC, Intel Xeon).", "searches for saddles and their ends with a learned potential, and not DFT (77 atoms): 15 s on one shared H100.", "rev-vdW-DF2 force constants of an adsorbate by finite differences in our DFT code, 3 runs (77 atoms): 694 to 1,355 s each on 16 vCPUs (AMD EPYC, Intel Xeon)."]}